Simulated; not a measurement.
{"formula": "InTa4Te6Se2", "space_group": "Imm2", "property": "electric field gradients and quadrupole couplings", "method": {"name": "r²SCAN+rVV10", "program": "dft", "known_error": "In our tests on 74 crystals, none a known magnet or with a U, 83 quadrupole couplings lay typically 10% from the measured ones, but small ones can be far off, and in four salts with nearly degenerate d orbitals Fe's Mössbauer splittings were mostly 1.6 to 3 times too large."}, "notes": ["The gradients are for atoms at rest. Vzz is the tensor's principal value of largest size. A coupling is the size of eQVzz/h, for the isotope's tabulated quadrupole moment Q (Stone, IAEA, INDC(NDS)-0833, 2021). A site's number counts its element's sites in the structure's order.", "Spin–orbit coupling is left out, which can move the gradients at and beside In, Ta and Te. In our tests it moved some heavy elements' by next to nothing, and Bi's in Bi₂Se₃ by over half.", "The gradients are those of the magnetic state, whose order, uneven filling of the orbitals or slight distortion can give a site a gradient or an asymmetry that the structure's symmetry forbids. Where it makes a site's atoms differ, the largest is given. An NQR line leaves out the hyperfine field of that order, which would split it.", "The remaining notes are on the crystal's structure and ground state.", "r²SCAN+rVV10 can choose the wrong magnetic order, or give one to a crystal that really has none."], "caution": "Some of these results are doubtful; see the notes after them.", "structure": {"cell": {"a": 7.798, "b": 8.037, "c": 11.073}, "sites": [["In", "2a", 0, 0, 0], ["Ta", "4c", 0.1852, 0, 0.4184], ["Ta", "4d", 0, 0.2093, 0.6088], ["Te", "4c", 0.266, 0, 0.6599], ["Te", "4c", 0.2745, 0, 0.1526], ["Te", "4d", 0, 0.2884, 0.8739], ["Se", "4d", 0, 0.2589, 0.3846]], "relaxed_in": "r²SCAN+rVV10", "starting_structure": "a guess, made by putting other elements into another crystal's structure, and relaxing or resizing it with learned potentials"}, "values": {"sites": {"In": {"Vzz_1e21_V_per_m2": -3.98, "asymmetry": 0.47, "Vzz_axis": "along b", "isotope": "115In", "quadrupole_coupling_size_MHz": 74.4, "highest_NQR_line_MHz": 12.2}, "Ta1": {"Vzz_1e21_V_per_m2": 6.07, "asymmetry": 0.76, "isotope": "181Ta", "quadrupole_coupling_size_MHz": 465, "highest_NQR_line_MHz": 93.4}, "Ta2": {"Vzz_1e21_V_per_m2": -12.1, "asymmetry": 0.36, "isotope": "181Ta", "quadrupole_coupling_size_MHz": 924, "highest_NQR_line_MHz": 195}, "Te1": {"Vzz_1e21_V_per_m2": -2.44, "asymmetry": 0.85}, "Te2": {"Vzz_1e21_V_per_m2": 14.6, "asymmetry": 0.13}, "Te3": {"Vzz_1e21_V_per_m2": 20.1, "asymmetry": 0.11}, "Se": {"Vzz_1e21_V_per_m2": -2.44, "asymmetry": 0.16}}}, "ground_state": {"method": "r²SCAN+rVV10", "program": "dft", "energy_above_hull_meV_per_atom": 4, "magnetic_order": "ferromagnetic", "kind_of_order_is_decided_in_this_method": false}, "notes_on_the_results": {"notes": ["By Löwdin's projections, In's p orbital along the axis of Vzz holds 0.63 electrons, and the two across it 0.60 each on average. These counts move charge from anions to cations, so they compare only between sites with like neighbours, and to about 0.03 electron. In our tests an imbalance of under 0.2 electron followed the gradient poorly.", "Where the asymmetry is near 1, Vzz's sign and axis say little.", "The remaining notes are on the crystal's structure and ground state.", "The magnetic order is undecided, since the lowest states are too close to rank with confidence.", "The gap depends on the order: in r²SCAN+rVV10 and on the same k-points, another state, with opposed spins and no net moment, has a gap that is 0.06 eV wider.", "In r²SCAN+rVV10, a gap as narrow as this crystal's is often half the real one, or less."]}, "run_times": {"this_property": ["r²SCAN+rVV10 single point with electric field gradients (13 atoms, 128 k-points, spin-polarised): 78 s on 16 vCPUs (Intel Xeon).", "r²SCAN+rVV10 single point (13 atoms, 128 k-points, spin-polarised): 88 s on 16 vCPUs (Intel Xeon).", "Together these used 44 vCPU-minutes."]}}